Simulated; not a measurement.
{"formula": "Ag2HgGeTe2S2", "space_group": "C2", "property": "point defect", "of": {"defect": "Ge vacancy"}, "method": {"name": "HSE06 supercell at one k-point, with the atoms held where r²SCAN+rVV10 left them after a search in PBEsol, and corrected for its size", "program": "VASP 6.6.1, with our DFT code for the band gap and the permittivities, our DFT code for the step to the valence-band top, and pydefect 0.10.1 for the correction", "known_error": "This sort of defect wasn't checked systematically, but donors' levels deeper than 0.1 eV were 0.3 eV from measured ones on average, and anion vacancies' 0.5 eV. Any check of this hybrid's levels against measurement, here or in the notes, used r²SCAN's step from the supercell's highest filled level to the valence-band top. None was repeated with the hybrid's own step, which is used here. That step is calculated in our DFT code, and is taken to be the same in VASP. At its one k-point the perfect supercell has relaxed to a structure that differs by 0.05 Å (root mean square) from the crystal's own cell. The band edges are that cell's, and the supercell's may differ, so the levels' places in the gap are less sure."}, "notes": ["The remaining notes are on the crystal's structure and ground state.", "r²SCAN+rVV10 puts Cu's and Ag's filled d levels too high, so such a compound's gap is typically 0.6 to 1.1 eV too narrow, and can close.", "With spin–orbit coupling a gap in r²SCAN+rVV10 is usually too narrow, so it needn't be nearer the real one than the gap without."], "caution": "Some of these results are doubtful; see the notes after them.", "values": {"host_band_gap_eV": 0.86, "stable_charges": [2, 0], "transition_levels": [{"charges": "+2/0", "above_valence_band_eV": 0.52, "below_conduction_band_eV": 0.34}]}, "structure": {"cell": {"a": 13.286, "b": 5.929, "c": 5.912, "beta": 114.69}, "sites": [["Ag", "4c", 0.245, 0, 0.3191], ["Hg", "2a", 0, 0.4226, 0], ["Ge", "2b", 0, 0.9197, 0.5], ["Te", "4c", 0.139, 0.1829, 0.8427], ["S", "4c", 0.1063, 0.7268, 0.3582]], "relaxed_in": "r²SCAN+rVV10", "starting_structure": "a calculated one from the Open Quantum Materials Database"}, "ground_state": {"method": "r²SCAN+rVV10", "program": "our DFT code", "energy_above_hull_meV_per_atom": 47, "magnetic_order": "none"}, "notes_on_the_results": {"notes": ["Charges from +2 to −4 were calculated, in a supercell of 48 atoms whose images lie 11.2 Å apart. There, at one mean-value k-point, away from Γ, VASP relaxed 54 defect structures with PBEsol, and then, with r²SCAN+rVV10, the best at each charge that the defect held. A relaxation stops, often at its first step in the second functional, once it is predicted to gain under 4 meV more in the first or 8 meV in the second, and that gain is counted. One that runs out of steps may have up to 50 meV left. The size correction (after Kumagai and Oba) uses a static permittivity of 12.4 to 16.5 by axis, from our DFT code's perturbation theory with r²SCAN. That functional gives this crystal a direct gap of only 0.45 eV, so the permittivity is a rough one, from a coarse k-mesh that avoids the points of high symmetry.", "VASP then ran HSE06 on six of the defect's structures and on the perfect cell, with the atoms held. Those are the states that were stable in r²SCAN or might become so, and the hybrid hasn't tested any other charge. The valence-band top is the perfect cell's highest level, moved by HSE06's own step from its k-point to the true top, and the gap of 0.9 eV is HSE06's by our DFT code. These values leave out spin–orbit coupling, which narrows the ground state's gap by 0.11 eV. The step from the perfect cell's highest filled level to the valence-band top is 0.19 eV, by two HSE06 runs in our DFT code on r²SCAN+rVV10's structures: the perfect supercell at its one k-point, and the crystal's own cell on a k-mesh. Having only one k-point shifts that level, usually downwards through the exact exchange, and counting the step from it cancels that error.", "A hybrid can put a charge's structures and spins in another order than r²SCAN+rVV10 does, and tends to favour bonds between anions. So any other one that r²SCAN+rVV10 had relaxed was to be repeated too, if by r²SCAN+rVV10's differences of energy it would come within 0.2 eV of being stable in HSE06, within 0.5 eV at a charge that HSE06 hadn't yet run, or within 0.8 eV where it has more such bonds than r²SCAN+rVV10's choice. That added four runs, at a charge of −1 and −2, but none of them changes the stable states.", "As the Fermi level rises through the gap, the defect's charge goes from +2 to 0. (+2/0) lies 0.52 eV above the valence-band top and 0.34 eV below the conduction-band bottom. It takes more than one electron at once (negative U), and there the charge +1 lies 0.28 eV higher. No negative state was found to be stable in the gap (though the crossing (0/−1) lies only 0.07 eV inside the conduction band).", "Counting from the valence-band top, the study from r²SCAN+rVV10's energies, in the same gap, has (+2/0) at 0.37 eV; (0/−1) at 0.83 eV.", "At a charge of 0, one Te atom nearby moves 2.4 Å, into the empty site, and then has 2 S at 2.41 Å and 1 Te at 2.85 Å. At a charge of +2, one Te atom nearby moves 2.3 Å, into the empty site, and then has 2 S at 2.39 Å and 1 Te at 2.83 Å.", "At a charge of −2 at least one starting structure didn't settle, or rearranged the whole cell, and is left out. At a charge of −2 or above, the vacancy's holes can bond the anions around it in many ways. So further starting structures brought those anions together, or moved one towards the empty site. The most promising new structures, if any, were also relaxed in r²SCAN+rVV10, and count where it finds them clearly lower. A still lower one isn't ruled out.", "At a charge of 0 and +2 it has in effect become Te on Ge's site beside a vacancy of Te. No barrier to that change was calculated, so a plain vacancy may persist, with other levels. Only the nearest neighbours are listed, so longer bonds may be left out."]}, "run_times": {"this_property": ["Our DFT code, r²SCAN single point, 2 runs (8 atoms): 6 s (48 k-points) and 11 s (200 k-points) on 4 vCPUs.", "Our DFT code, r²SCAN single point with band energies, 4 runs (8 atoms): from 11 s (120 k-points, bands at 10 k-points) to 35 s (120 k-points, bands at 179 k-points) on 4 vCPUs (Intel Xeon), summing to 83 s.", "Our DFT code, HSE06 single point with band energies (8 atoms, 75 k-points, bands at 3 k-points): 81 s on 16 vCPUs (AMD EPYC).", "Our DFT code, HSE06 single point (8 atoms, 75 k-points): 70 s on 16 vCPUs (AMD EPYC).", "Our DFT code, r²SCAN DFPT permittivity and Born charges with their ground state (8 atoms, 42 k-points): 4.3 min on 4 vCPUs (Intel Xeon 6975P-C).", "Our DFT code, r²SCAN DFPT Γ-point phonons with their ground state (8 atoms, 42 k-points): 33 min on 4 vCPUs (Intel Xeon 6975P-C).", "pydefect, finite-size charge corrections, 59 runs: 2 to 3 s each on 4 vCPUs (AMD EPYC), summing to 2.6 min.", "Our DFT code, HSE06 single point of the perfect supercell for the step to the valence-band top (48 atoms, 1 k-point): 74 s on 16 vCPUs (Intel Xeon).", "Our DFT code, HSE06 single point with band edges for the step to the valence-band top (8 atoms, 100 k-points): 98 s on 16 vCPUs (Intel Xeon).", "Its runs, timed or not, include those on the perfect crystal, and the semilocal search for the defect's structures."]}}